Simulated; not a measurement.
{"formula": "Bi2Se3", "space_group": "R-3m", "property": "the elastic constants, and the bulk, shear and Young's moduli", "method": {"name": "small strains, starting from the crystal as relaxed in LDA", "program": "our DFT code", "run_in": "LDA", "as_run": ["Our DFT code strained the relaxed crystal, in LDA."], "by_quantity": ["bulk modulus: LDA, Hill's mean"], "in_general": "The cell is strained slightly along each independent direction, its atoms are relaxed, and the elastic constants are read from the stresses, in the ground state's own method and magnetic order. The moduli are Hill's means for a dense polycrystal at 0 K. They say how a perfect crystal gives at first, and nothing of when it yields or breaks. Our DFT code, VASP or ABINIT gives the forces and stresses, and our own scripts fit the constants to them. Outside our DFT code they also relax the atoms, and they correct VASP's stress for its cutoff."}, "notes": ["Our DFT code strained the relaxed crystal, in LDA."], "caution": "Some of these results are doubtful; see the notes after them.", "structure": {"cell": {"a": 4.103, "c": 27.97}, "sites": [["Bi", "6c", 0, 0, 0.4012], ["Se", "3a", 0, 0, 0], ["Se", "6c", 0, 0, 0.2096]], "relaxed_in": "LDA", "starting_structure": "a measured one from the Crystallography Open Database"}, "values": {"bulk_modulus_in_GPa": 44, "shear_modulus_in_GPa": 26, "Young's_modulus_in_GPa": 65}, "notes_on_the_results": {"notes": ["Elastic constants in GPa (atoms relaxed under strains of about 2%, x along a and y in the plane of a and b): C₁₁ = 94.2, C₁₂ = 26.9, C₁₃ = 29.4, C₃₃ = 52.5, C₄₄ = 31.2, C₁₄ = −15.7.", "A polycrystal, by Hill's mean: bulk modulus 44.2 GPa, shear modulus 26.1 GPa, Young's modulus 65.5 GPa, Poisson's ratio 0.25.", "A strain moves atoms by up to 0.09 Å, so a constant may depend on the strain's size."]}, "run_times": {"this_calculation": ["Our DFT code, LDA relaxation in a fixed cell for the elastic constants, 5 runs (5 atoms, 17×17×17 k-mesh): from 18 s (3 steps) to 6.4 min (5 steps) on 16 vCPUs (Intel Xeon), summing to 17 min.", "Our DFT code, LDA single point for the elastic constants (5 atoms, 17×17×17 k-mesh): 7 s on 16 vCPUs (Intel Xeon).", "Together these used 4.5 vCPU-hours."]}}